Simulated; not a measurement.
{"formula": "Th3As2N2", "space_group": "C2/m", "property": "relaxed structure and formation energy", "method": {"name": "r²SCAN", "program": "our DFT code", "known_error": "On compounds other than oxides and halides in our tests, it missed measured formation enthalpies by 0.06 eV per atom and volumes by 1.6% on average. Its competing phases and elements may have used any of our builds. Put on one zero, their energies agreed within 0.13 meV per atom in nine of ten, but about one magnetic run in fifty ended in another state."}, "notes": ["A learned potential took the relaxation's first steps, and DFT finished it. No distortion of lower symmetry was looked for, except any that an order of spins or orbitals brings, so the crystal may be unstable against one.", "The values with spin–orbit coupling rest on a further run, with no atom moved. All the others leave it out. In our tests on ThN and ThTe, the coupling raised the formation energy by 0.01 eV per atom in our DFT code, but by 0.06 and 0.03 in VASP.", "The hull is built from a list of measured and predicted phases of these elements, in the same method. Most of those were relaxed by a learned potential and then loosely by DFT, which in a few left the potential's cell as it was.", "In our tests the cohesive energies of Th to Cm missed by up to 1 eV per atom.", "A label such as Th1 counts that element's sites, in the structure's order.", "The formation energy is relative to fcc Th, black As (not its usual form) and N₂ molecules.", "Our list of phases has no other structure of this formula, so none was compared.", "Thorium has no stable isotope, so this crystal is radioactive."], "values": {"formation_energy_eV_per_atom": -1.799, "energy_above_hull_meV_per_atom": 0, "cohesive_energy_eV_per_atom": 6.53, "band_gap_eV": 0.79, "gap_is_direct": false, "least_direct_gap_eV": 1.11, "density_g_per_cm3": 9.18, "volume_Å3_per_atom": 22.6, "magnetic_order": "none", "formation_energy_with_spin_orbit_eV_per_atom": -1.801, "band_gap_with_spin_orbit_eV": 0.79, "least_direct_gap_with_spin_orbit_eV": 0.95, "dimensions_of_bonding": 3, "is_polar": false, "nearest_neighbours_Å": {"Th–N": 2.34, "Th–As": 2.96}, "neighbours": {"Th1": "2 N at 2.34 Å (180° apart) and 4 As at 2.96 Å [ThN₂As₄ octahedron, angles 86 to 94°]", "Th2": "3 N at 2.37 Å and 5 As (2 at 3.19, 1 at 3.44 and 2 at 3.64 Å)", "As": "7 Th at 2.96 to 3.64 Å", "N": "4 Th (1 at 2.34 and 3 at 2.37 Å)"}, "shortest_distances_of_other_pairs_Å": {"Th–Th": 3.75}, "lowest_mixture_of_other_formulas": [{"formula": "Th4As3N2", "space_group": "C2/m", "share_of_atoms": 0.643, "formation_energy_eV_per_atom": -1.742, "structure_is_from": "Alexandria"}, {"formula": "Th2AsN2", "space_group": "C2/m", "share_of_atoms": 0.357, "formation_energy_eV_per_atom": -1.751, "structure_is_from": "our own calculations"}], "energy_above_that_mixture_meV_per_atom": -54}, "structure": {"cell": {"a": 12.738, "b": 4.053, "c": 7.254, "beta": 122.36}, "sites": [["Th", "2a", 0, 0, 0], ["Th", "4i", 0.1921, 0, 0.746], ["As", "4i", 0.431, 0, 0.6554], ["N", "4i", 0.2048, 0, 0.0841]], "relaxed_in": "r²SCAN", "before_relaxation": {"source": "a calculated one from the Alexandria database", "space_group": "C2/m", "cell": {"a": 12.724, "b": 4.061, "c": 7.261, "beta": 122.36}, "sites": [["Th", "2a", 0, 0, 0], ["Th", "4i", 0.1914, 0, 0.7461], ["As", "4i", 0.4335, 0, 0.6548], ["N", "4i", 0.2054, 0, 0.0855]]}}, "notes_on_the_results": {"notes": ["Through its 4 As and 2 N, Th1 shares faces with 2 Th, edges with 8 Th, and corners with 8 Th (Th–As–Th 113 to 170°). Through its 5 As and 3 N, Th2 shares faces with 4 Th, edges with 9 Th, and corners with 8 Th.", "The relaxed crystal is itself among the listed phases, one from Alexandria.", "No moments survive from a start with parallel spins.", "The band gap is indirect, from a point near k = (0, 0.14, 0) to the zone-boundary point k = (1, 0, 0). The least direct gap lies at the zone-boundary point k = (1, 0, 0). Here k is in the reciprocal axes of the conventional cell.", "At its size, the gap in r²SCAN is typically 20 to 40% too narrow, by our tests, and can be under half the real one."]}, "run_times": {"relaxation_and_ground_state": ["The learned potential PET-MAD, first guess at the structure, which DFT may not use (7 atoms): 15 s on 4 vCPUs (AMD EPYC).", "Our DFT code, r²SCAN single point, 4 runs (7 atoms): from 5 s (72 k-points) to 22 s (360 k-points) on 4 vCPUs, summing to 56 s.", "Our DFT code, r²SCAN relaxation (7 atoms, 135 k-points, 8 steps): 11 s on 16 vCPUs (AMD EPYC).", "Our DFT code, r²SCAN single point with band energies (7 atoms, 144 k-points, bands at 235 k-points): 7 s on 16 vCPUs (AMD EPYC).", "Our DFT code, r²SCAN single point with band energies, 2 runs (7 atoms, 144 k-points): 15 s (bands at 42 k-points) and 17 s (bands at 27 k-points) on 4 vCPUs.", "Our DFT code, r²SCAN+SOC single point with band energies (7 atoms, 72 k-points, bands at 11 k-points): 10 s on 16 vCPUs (AMD EPYC).", "Together these used 14 vCPU-minutes."]}}